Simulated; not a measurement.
{"formula": "Ba3AgAu3", "space_group": "Imm2", "property": "Mössbauer parameters", "of": {"nucleus": "197Au"}, "method": {"name": "r²SCAN", "program": "dft", "known_error": "Those of linear gold(I) were 11 to 38% too small, and those of square-planar gold(III) up to 1.9 mm/s off, most of all where the measured one is near zero."}, "notes": ["Spin–orbit coupling is left out, which can move the gradients at and beside Au. In our tests it moved some heavy elements' by next to nothing, and Bi's in Bi₂Se₃ by over half.", "The line was fitted to shifts from −1.47 to +2.45 mm/s, so one outside that range may be further off."], "structure": {"cell": {"a": 4.485, "b": 4.707, "c": 21.294}, "sites": [["Ba", "2a", 0, 0, 0], ["Ba", "2a", 0, 0, 0.3652], ["Ba", "2b", 0, 0.5, 0.1782], ["Ag", "2b", 0, 0.5, 0.7471], ["Au", "2a", 0, 0, 0.5337], ["Au", "2a", 0, 0, 0.8264], ["Au", "2b", 0, 0.5, 0.6171]], "relaxed_in": "r²SCAN", "starting_structure": "a calculated one from the Alexandria database"}, "values": {"sites": {"Au1": {"isomer_shift_mm_per_s": null, "quadrupole_splitting_mm_per_s": 2.15, "Vzz_1e21_V_per_m2": 19.7, "asymmetry": 0.45, "Vzz_axis": "along a"}, "Au2": {"isomer_shift_mm_per_s": null, "quadrupole_splitting_mm_per_s": 2.28, "Vzz_1e21_V_per_m2": 20.5, "asymmetry": 0.55, "Vzz_axis": "along a"}, "Au3": {"isomer_shift_mm_per_s": null, "quadrupole_splitting_mm_per_s": 2.43, "Vzz_1e21_V_per_m2": 22.1, "asymmetry": 0.48, "Vzz_axis": "along a"}}}, "ground_state": {"method": "r²SCAN", "program": "dft", "energy_above_hull_meV_per_atom": 19, "magnetic_order": "none"}, "notes_on_the_results": {"notes": ["The parameters are for atoms at rest. Velocities are for the γ ray of 77.3 keV. The splitting has the sign of eQVzz, for the ground level's tabulated quadrupole moment Q of +547 mb (Stone, IAEA, INDC(NDS)-0833, 2021). A site's number counts its element's sites in the structure's order.", "At Au1 the isomer shift comes out as +6.65 mm/s.", "At Au2 the isomer shift comes out as +6.55 mm/s.", "At Au3 the isomer shift comes out as +6.30 mm/s.", "By Löwdin's projections in the DFT code, Au1's d orbitals hold 9.72 electrons, and dxy + dx²−y² − (dxz + dyz)/2 − dz² is 0.00, with z along the axis of Vzz; Au2's d orbitals hold 9.73 electrons, and dxy + dx²−y² − (dxz + dyz)/2 − dz² is 0.00, with z along the axis of Vzz; Au3's d orbitals hold 9.74 electrons, and dxy + dx²−y² − (dxz + dyz)/2 − dz² is 0.00, with z along the axis of Vzz. These counts move charge from anions to cations, so they compare only between sites with like neighbours, and to about 0.03 electron. A positive imbalance makes Vzz more positive, but uneven p orbitals, which aren't counted, often outweigh it.", "The isomer shift is against a source in Pt, from the density at the nucleus by a straight line that is fitted to the measured shifts of 12 sites. It misses those by nearly a fifth of their range, so the shift isn't given as a value."]}, "run_times": {"this_property": ["r²SCAN single point with electric field gradients (7 atoms, 1,944 k-points): 2.5 min on 4 vCPUs (Intel Xeon).", "r²SCAN single point with electric field gradients on a coarser k-mesh as a check (7 atoms, 784 k-points): 91 s on 4 vCPUs (Intel Xeon).", "r²SCAN single point (7 atoms, 432 k-points): 63 s on 4 vCPUs (AMD EPYC).", "Together these used 20 vCPU-minutes."]}}